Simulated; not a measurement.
{"material": "amorphous SiO₂/largely crystalline HfO₂ with an oxide layer of 75% Al and 25% Ba", "family": "dipole layers between amorphous silica and largely crystalline hafnia", "design": {"dopant": "Ba", "codopant": "Al", "share": 75}, "added_cations_1e14_per_cm2": {"Al": 5.44, "Ba": 1.81}, "method": "Learned potentials made this structure. NEP89 quenched the two films, and PET-MAD relaxed them, and then, with every mass set to 25 u, melted the middle of the stack at 5000 K, held it at 3200 K for 4.5 ps, cooled it to 1400 K in 9 ps and then to 100 K, and relaxed it. r²SCAN at 500 eV (PAW, Γ point, dipole correction) then relaxed it for up to 12 steps, towards 0.12 eV/Å. Atoms tagged 0 stayed where the potentials put them, and those tagged 2 moved as one body. The undoped stacks' and crystalline oxides' values were calculated beforehand in the DFT code, with the same PAW files. A threshold shift is the vacuum step of a blank, which is the same stack with a layer of HfO₂, less this stack's.", "check_against_measurements": "This method missed its check: for six elements, differences between mean shifts were 0.32 V off, where 0.25 was allowed and predicting no change gives 0.44. That supports a large change's direction, and not its size. The other quantities are unchecked. Measured with Al alone, in other stacks: +40 mV for each 10¹⁴/cm² (Suarez-Segovia et al., IEEE Electron Device Letters), and +0.12 V for 0.56 nm of its oxide (Zheng et al., IEEE Transactions on Electron Devices, 2022). No measured shift was compared for Ba.", "limits": "There is no silicon channel, gate metal or fixed charge, and the layer was put at the interface by hand. The potentials have no explicit long-range electrostatics. PET-MAD's energies favour large dipoles more than r²SCAN's do, so it probably exaggerates differences between layers. The slab's free faces can set its gap. The melt's height is fixed by an assumed volume for each oxide, which the added thickness mostly repeats.", "note": "This is one small glass. Its step scatters from glass to glass by 0.6 to 1.2 V, depending on the layer, so only the mean of many is a prediction. A state's shares are as the DFT code divides it among the atoms, and another division would give other shares.", "zero_of_the_shifts": "The blank only adds HfO₂ to HfO₂, which should shift nothing, yet its vacuum step lies 0.26 ± 0.05 V from that of the stack with no layer, for an unknown cause. So the zero of these shifts is unsure by about that much, and those from the blank were mostly more negative than the measured ones.", "threshold_shift_of_all_cells_V": {"mean": -0.43, "standard_error": 0.08, "cells": 127, "mean_from_the_stack_with_no_layer": -0.165}, "r2SCAN": {"vacuum_step_hafnia_less_silica_eV": -0.519, "slab_gap_eV": 4.355, "highest_filled_state_shares": {"O": 0.95, "Si": 0.0, "Hf": 0.03, "Al": 0.01, "Ba": 0.01}, "lowest_empty_state_shares": {"O": 0.41, "Si": 0.0, "Hf": 0.58, "Al": 0.0, "Ba": 0.0}, "threshold_shift_V": -0.771, "largest_force_left_eV_per_angstrom": 0.49, "dopants": {"Al": {"effective_coordination_number": 4.06, "oxygen_bond_angstrom": 1.78, "share_of_its_oxygens_on_Si": 0.21, "share_of_its_oxygens_on_Hf": 0.58}, "Ba": {"effective_coordination_number": 5.04, "oxygen_bond_angstrom": 2.745, "share_of_its_oxygens_on_Si": 0.17, "share_of_its_oxygens_on_Hf": 0.58}}, "Si_O_Si_bridges": 46, "oxygens_on_one_Si": 4, "O_O_bonds": 0}, "structure_from_the_learned_potentials": {"cell_angstrom": [10.5, 10.5, 29.0], "elements": "O O O Si O Si Si Si Si O O O Si O O Si O O Si O Si O O Si O Si O Si O Si O O O O O Si O O Si O Si O O O O O O Si O O O O O O O Si O Si Si Si Si O Si O O O O O Si O O O O Hf O Hf Hf O O O O O O O O O Hf Hf O O O Hf O Hf O O O O Hf O Hf O O O Hf O Hf Hf O O O O Hf Hf Hf O Hf Hf O Hf O O O Hf Hf Hf O O O Hf O Hf O O O O O O O O Hf O O O O O O O O Al O O O Al Ba Ba O Al Al Al O O Al", "tags": "1010011110010111110000110000100011111101010100100001000111101011010101002212212212222111212111222221221121112122122111121111221212211121211112221111111111111111111", "positions_angstrom": [[1.91, 1.666, 9.909], [8.64, 5.703, 7.641], [2.0, 9.726, 9.281], [5.654, 4.928, 6.832], [6.681, 10.021, 8.941], [5.852, 0.89, 9.204], [0.646, 3.917, 11.935], [2.464, 6.183, 11.469], [1.59, 4.776, 9.31], [6.353, 4.644, 8.278], [8.553, 8.902, 7.523], [1.025, 2.505, 12.647], [1.719, 0.686, 8.622], [8.228, 0.966, 12.148], [8.191, 6.133, 11.949], [9.118, 10.25, 11.526], [4.39, 0.662, 9.896], [1.229, 0.252, 14.157], [2.967, 1.622, 6.053], [2.766, 3.223, 5.742], [8.082, 9.222, 9.02], [2.188, 3.916, 8.111], [7.927, 7.797, 9.801], [1.235, 0.855, 12.71], [8.873, 7.211, 5.494], [7.969, 4.474, 8.488], [9.904, 9.843, 5.482], [2.728, 4.519, 6.696], [9.628, 4.113, 12.42], [0.227, 0.651, 6.023], [0.451, 7.987, 6.864], [4.494, 1.259, 5.56], [7.177, 3.488, 12.202], [9.06, 10.161, 9.904], [8.348, 4.412, 10.034], [2.667, 8.286, 9.521], [0.158, 0.07, 11.816], [6.184, 7.566, 11.728], [8.563, 2.838, 6.1], [2.788, 0.707, 12.134], [8.208, 5.837, 6.07], [6.642, 1.804, 10.284], [2.876, 1.287, 7.647], [3.925, 2.763, 11.535], [8.455, 3.114, 7.714], [5.592, 3.574, 5.966], [1.514, 5.239, 12.417], [9.53, 8.482, 6.31], [0.432, 0.506, 7.639], [6.58, 5.996, 6.023], [1.726, 0.815, 5.361], [2.86, 5.271, 10.194], [4.114, 5.325, 6.957], [0.811, 6.047, 8.65], [7.326, 1.817, 5.685], [7.747, 7.58, 11.399], [1.824, 7.527, 10.746], [3.305, 1.521, 10.754], [4.643, 7.96, 11.652], [1.43, 6.865, 7.398], [6.932, 1.912, 11.868], [1.761, 5.754, 6.247], [8.285, 4.552, 11.641], [0.632, 3.949, 10.314], [8.563, 4.352, 5.415], [3.778, 6.686, 12.27], [5.712, 1.647, 7.799], [4.178, 8.281, 10.13], [5.797, 2.002, 6.228], [8.536, 8.827, 12.11], [2.737, 7.598, 8.028], [9.898, 2.016, 5.719], [8.228, 3.124, 21.826], [9.702, 10.123, 23.21], [9.472, 6.809, 17.925], [9.704, 3.123, 23.21], [1.864, 8.373, 22.107], [4.288, 8.452, 19.721], [0.498, 4.871, 23.578], [2.978, 6.623, 21.822], [1.9, 3.232, 18.21], [5.699, 6.625, 21.629], [8.557, 1.374, 23.639], [3.305, 4.873, 23.637], [8.226, 6.626, 21.826], [7.292, 1.628, 16.198], [5.563, 3.178, 19.515], [2.888, 8.359, 18.066], [0.497, 8.374, 23.581], [6.965, 6.712, 18.018], [5.698, 10.123, 21.629], [5.417, 10.136, 19.556], [7.002, 3.295, 18.067], [0.36, 6.624, 19.506], [0.451, 3.122, 21.622], [5.746, 1.373, 23.586], [2.98, 3.123, 21.822], [8.557, 8.375, 23.639], [4.452, 3.122, 23.212], [4.374, 1.487, 19.656], [7.115, 1.374, 22.114], [3.304, 1.374, 23.636], [3.416, 3.209, 14.326], [1.689, 10.088, 18.18], [7.116, 4.874, 22.112], [6.148, 9.589, 15.024], [5.437, 6.669, 19.38], [0.251, 10.102, 19.558], [0.448, 10.122, 21.623], [4.245, 10.197, 17.786], [0.449, 6.624, 21.624], [8.558, 4.876, 23.638], [8.237, 8.385, 18.438], [7.113, 8.375, 22.116], [1.867, 4.872, 22.107], [1.61, 1.364, 19.972], [2.821, 1.331, 18.204], [5.661, 0.43, 16.419], [9.656, 4.83, 19.574], [4.448, 10.123, 23.213], [1.591, 8.322, 19.95], [6.8, 4.938, 19.968], [1.648, 4.918, 19.992], [8.24, 5.102, 18.169], [1.866, 1.374, 22.106], [9.702, 6.624, 23.21], [6.782, 10.12, 17.945], [5.746, 4.873, 23.583], [9.316, 10.096, 17.975], [4.449, 6.622, 23.213], [5.701, 3.122, 21.628], [8.29, 1.365, 18.317], [3.112, 4.734, 16.55], [6.839, 8.427, 19.951], [3.304, 8.373, 23.635], [4.318, 4.773, 19.168], [0.497, 1.374, 23.578], [9.597, 1.337, 19.872], [2.12, 1.33, 16.344], [9.683, 2.752, 17.824], [0.317, 3.082, 19.519], [2.976, 10.124, 21.823], [8.226, 10.124, 21.826], [5.745, 8.373, 23.588], [4.068, 0.611, 14.593], [9.57, 8.376, 19.892], [4.403, 7.052, 17.692], [5.741, 1.302, 12.851], [6.905, 1.382, 19.912], [2.474, 10.433, 15.362], [1.817, 6.542, 18.073], [8.43, 4.523, 16.266], [4.582, 2.202, 17.069], [4.008, 2.069, 13.225], [0.724, 3.368, 15.733], [4.533, 6.677, 15.267], [5.724, 4.168, 15.509], [7.088, 3.402, 16.215], [4.149, 3.494, 15.888], [2.7, 4.921, 18.308], [2.796, 8.818, 16.003], [4.451, 9.15, 12.665], [5.291, 10.205, 13.681]]}, "structure_after_r2SCAN": {"cell_angstrom": [10.5, 10.5, 29.0], "elements": "O O O Si O Si Si Si Si O O O Si O O Si O O Si O Si O O Si O Si O Si O Si O O O O O Si O O Si O Si O O O O O O Si O O O O O O O Si O Si Si Si Si O Si O O O O O Si O O O O Hf O Hf Hf O O O O O O O O O Hf Hf O O O Hf O Hf O O O O Hf O Hf O O O Hf O Hf Hf O O O O Hf Hf Hf O Hf Hf O Hf O O O Hf Hf Hf O O O Hf O Hf O O O O O O O O Hf O O O O O O O O Al O O O Al Ba Ba O Al Al Al O O Al", "tags": "1010011110010111110000110000100011111101010100100001000111101011010101002212212212222111212111222221221121112122122111121111221212211121211112221111111111111111111", "positions_angstrom": [[1.866, 1.674, 9.879], [8.64, 5.703, 7.641], [1.972, 9.722, 9.242], [5.654, 4.928, 6.832], [6.681, 10.021, 8.941], [5.856, 0.914, 9.213], [0.735, 3.919, 11.962], [2.49, 6.272, 11.503], [1.651, 4.812, 9.326], [6.353, 4.644, 8.278], [8.553, 8.902, 7.523], [1.134, 2.523, 12.676], [1.719, 0.686, 8.622], [8.239, 1.102, 12.06], [8.316, 6.249, 11.956], [9.08, 10.302, 11.566], [4.421, 0.728, 9.965], [1.358, 0.482, 14.366], [2.967, 1.622, 6.053], [2.766, 3.223, 5.742], [8.082, 9.222, 9.02], [2.188, 3.916, 8.111], [7.929, 7.804, 9.797], [1.272, 0.847, 12.833], [8.873, 7.211, 5.494], [7.969, 4.474, 8.488], [9.904, 9.843, 5.482], [2.728, 4.519, 6.696], [9.707, 4.165, 12.393], [0.227, 0.651, 6.023], [0.451, 7.987, 6.864], [4.494, 1.259, 5.56], [7.234, 3.674, 12.088], [9.088, 10.133, 9.938], [8.458, 4.512, 9.999], [2.654, 8.31, 9.536], [0.051, 0.05, 12.119], [6.129, 7.449, 11.649], [8.563, 2.838, 6.1], [2.596, 0.425, 11.961], [8.208, 5.837, 6.07], [6.705, 1.916, 10.168], [2.876, 1.287, 7.647], [3.663, 2.775, 11.531], [8.455, 3.114, 7.714], [5.592, 3.574, 5.966], [1.591, 5.264, 12.455], [9.53, 8.482, 6.31], [0.432, 0.506, 7.639], [6.58, 5.996, 6.023], [1.726, 0.815, 5.361], [2.912, 5.361, 10.214], [4.114, 5.325, 6.957], [0.811, 6.047, 8.65], [7.326, 1.817, 5.685], [7.702, 7.629, 11.391], [1.776, 7.542, 10.722], [3.196, 1.423, 10.818], [4.66, 8.131, 11.761], [1.43, 6.865, 7.398], [7.024, 2.106, 11.735], [1.761, 5.754, 6.247], [8.405, 4.685, 11.604], [0.73, 3.977, 10.346], [8.563, 4.352, 5.415], [3.69, 6.938, 12.364], [5.712, 1.647, 7.799], [4.116, 8.468, 10.258], [5.797, 2.002, 6.228], [8.354, 8.935, 12.134], [2.737, 7.598, 8.028], [9.898, 2.016, 5.719], [9.229, 4.239, 21.8], [10.703, 11.238, 23.185], [10.432, 7.855, 17.913], [10.705, 4.238, 23.185], [2.866, 9.488, 22.082], [5.277, 9.549, 19.735], [1.499, 5.986, 23.553], [3.979, 7.738, 21.797], [2.81, 4.32, 18.083], [6.7, 7.74, 21.604], [9.558, 2.489, 23.614], [4.307, 5.988, 23.612], [9.227, 7.741, 21.801], [8.197, 2.654, 16.173], [6.517, 4.317, 19.538], [3.812, 9.406, 18.066], [1.498, 9.489, 23.556], [7.93, 7.786, 17.968], [6.699, 11.238, 21.604], [6.347, 11.235, 19.53], [7.789, 4.384, 17.966], [1.334, 7.689, 19.485], [1.452, 4.237, 21.597], [6.747, 2.488, 23.56], [3.981, 4.238, 21.797], [9.558, 9.49, 23.614], [5.453, 4.237, 23.187], [5.353, 2.66, 19.382], [8.116, 2.489, 22.089], [4.306, 2.489, 23.61], [4.188, 4.125, 14.114], [2.598, 11.147, 18.162], [8.118, 5.989, 22.087], [6.417, 10.588, 14.974], [6.432, 7.784, 19.36], [1.192, 11.204, 19.549], [1.45, 11.237, 21.598], [5.141, 11.228, 17.763], [1.45, 7.739, 21.598], [9.559, 5.991, 23.613], [9.214, 9.45, 18.422], [8.114, 9.49, 22.09], [2.868, 5.987, 22.082], [2.609, 2.477, 19.901], [3.672, 2.37, 18.002], [6.559, 1.417, 16.394], [10.628, 5.944, 19.599], [5.45, 11.238, 23.188], [2.575, 9.398, 19.915], [7.808, 6.04, 19.928], [2.638, 5.973, 19.956], [9.219, 6.128, 18.142], [2.867, 2.489, 22.081], [10.703, 7.739, 23.185], [7.698, 11.179, 17.921], [6.748, 5.988, 23.558], [10.233, 11.202, 17.974], [5.451, 7.737, 23.188], [6.702, 4.237, 21.603], [9.213, 2.471, 18.301], [4.132, 5.734, 16.438], [7.822, 9.523, 19.921], [4.305, 9.488, 23.61], [5.282, 5.872, 19.117], [1.498, 2.489, 23.553], [10.58, 2.454, 19.812], [2.618, 2.283, 16.258], [10.48, 4.019, 17.878], [1.295, 4.204, 19.502], [3.978, 11.239, 21.798], [9.227, 11.239, 21.801], [6.746, 9.488, 23.563], [3.926, 1.274, 14.172], [10.554, 9.456, 19.86], [5.361, 8.146, 17.698], [5.802, 1.699, 12.715], [7.876, 2.496, 19.892], [2.746, 11.228, 15.413], [2.78, 7.557, 18.034], [9.283, 5.603, 16.196], [5.295, 3.008, 16.573], [4.28, 2.725, 13.163], [1.567, 4.542, 15.669], [5.681, 7.68, 15.339], [6.625, 5.117, 15.318], [7.978, 4.439, 16.132], [5.027, 4.48, 15.595], [3.686, 5.968, 18.212], [3.499, 9.781, 16.074], [4.862, 9.297, 12.863], [5.267, 10.764, 13.698]]}, "run_times": ["melt and quench of 2 cells with the learned potential PET-MAD, 64 runs (163 atoms): 2,420 to 5,878 s each on 4 vCPUs (AMD EPYC, Intel Xeon).", "r²SCAN relaxation, 127 runs (163 atoms): 106 to 1,000 s each on 16 vCPUs (AMD EPYC, Intel Xeon).", "HSE06 single point, 4 runs (163 atoms): 404 to 1,352 s each on 16 vCPUs (AMD EPYC, Intel Xeon)."]}